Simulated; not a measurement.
{"property": "migration barrier of a dopant or an impurity", "host": "Au", "host_structure": "fcc", "guest": "C", "defect": "interstitial C", "definition": "The highest point of the lowest path that was found on which the guest can travel without end in at least one direction, counted from the defect's lowest form (a form is a relaxed local minimum). As for diffusion in equilibrium, the path needn't pass through that form, though a guest that starts there has to get out of it first. The guest may take a host atom's site while that atom stays beside it (within 3.3 Å for the lowest form, unless the path has a lower one, and about 4.7 Å on the way). It leaves out the energy to form the defect, and any trapping at others.", "method": "Plane-wave PAW DFT in our DFT code, on the host's r²SCAN lattice, with the supercell fixed and all atoms free. Forms were relaxed from many starts and joined by climbing-image elastic bands, in r²SCAN at 420 eV, in 108 sites with 2×2×2 k-points. In all it took 16 relaxations and 10 bands in r²SCAN. r²SCAN's barrier is from single points on the deciding structures, at 520 eV with 4×4×4 k-points. It has no spin polarisation. There is no zero-point, thermal, spin–orbit or added dispersion term.", "known_errors": "r²SCAN missed 13 measured barriers of H, C, N and O in elemental metals by 0.18 eV on average (at worst 0.60 too high). No compound was checked. The search can miss a lower form or path. A second one, with other random starts and twice the effort, moved 3 of 97 barriers by over 0.1 eV. VASP, on the same structures, came within 0.02 eV of 18 r²SCAN barriers of closed-shell defects in hosts with a gap, on average, and 0.11 at worst.", "migration_barrier_eV": {"r2SCAN": 0.54}, "r2SCAN_barrier_is_for_travel": "in all three dimensions", "directions": {"about": "These are r²SCAN's as relaxed, and those by extent count from form A. Directions and planes are in the conventional cell, and stand for their equivalents, which together may span more dimensions than one path does. All but the lowest had a lighter search, and so are upper bounds.", "r2SCAN_barriers_by_extent_of_travel_eV": {"in all three dimensions": 0.55}}, "path": {"about": "Structures and energies here are r²SCAN's as relaxed, before the final single points, and energies count from form A. A letter stands for all of a form's copies by symmetry, and a hop may be taken either way. Up to five of the lowest forms are listed, with those on the path. Other atoms than those named may lie well off their sites.", "forms": {"A": {"r2SCAN_energy_eV": 0.0, "is": "C between the sites. Nearest to the guest are 4 Au at 2.03 Å."}, "B": {"r2SCAN_energy_eV": 0.26, "is": "C between the sites. Nearest to the guest are 6 Au at 2.18 to 2.19 Å."}}, "hops": [{"hop": 1, "between": ["A", "B"], "largest_moves": "C by 1.8 Å", "r2SCAN_energies_along_it_eV": [0.0, 0.2, 0.55, 0.48, 0.33, 0.26], "is_the_highest": true}], "a_sequence_of_hops_that_repeats": [1, 1], "at_the_highest_saddle": "Nearest to the guest are 3 Au at 2.02 to 2.05 Å and 1 Au at 2.40 Å."}, "r2SCAN_as_relaxed_by_sites_in_the_supercell_eV": {"108": 0.55}, "structures": {"about": "The cells are the host's r²SCAN ones. The atoms are those within 4.5 Å of the guest, in Å from it, as r²SCAN relaxed them. The saddle needn't lie beside the lowest form.", "space_group": "Fm-3m (225)", "conventional_cell_ang": [[4.125, 0.0, 0.0], [0.0, 4.125, 0.0], [0.0, 0.0, 4.125]], "supercell_ang": [[0.0, 0.0, 12.374], [12.374, 0.0, 0.0], [0.0, 12.374, 0.0]], "lowest_form": ["C 0.00 0.00 0.00", "Au 1.17 -1.17 1.17", "Au 1.17 1.17 -1.17", "Au -1.17 -1.17 -1.17", "Au -1.17 1.17 1.17", "Au -1.03 -3.12 1.03", "Au -3.12 -1.03 1.04", "Au -3.12 1.04 -1.03", "Au -1.03 -1.03 3.12", "Au -1.03 1.04 -3.12", "Au -1.03 3.12 -1.03", "Au 1.04 -3.12 -1.03", "Au 1.04 -1.03 -3.12", "Au 1.04 1.04 3.12", "Au 1.04 3.12 1.04", "Au 3.13 -1.03 -1.03", "Au 3.12 1.04 1.04"], "highest_saddle": ["C 0.00 0.00 0.00", "Au -0.42 0.72 1.84", "Au -0.42 -1.84 -0.72", "Au 1.81 0.68 -0.69", "Au -2.26 0.56 -0.56", "Au 1.68 -1.49 1.49", "Au -0.32 2.75 -0.60", "Au -0.32 0.60 -2.76", "Au -2.42 -1.54 1.54", "Au 1.73 2.65 1.51", "Au 1.73 -1.51 -2.66", "Au -2.42 2.67 1.52", "Au -2.42 -1.52 -2.67", "Au -0.34 -1.54 3.60", "Au -0.34 -3.60 1.54", "Au 1.77 0.56 3.61", "Au 1.77 -3.61 -0.56", "Au 3.77 0.56 1.49", "Au 3.77 -1.49 -0.56", "Au 1.74 2.69 -2.69", "Au -2.38 2.63 -2.63", "Au -2.48 0.57 3.68", "Au -2.48 -3.68 -0.57"]}, "warnings_in_any_run_including_those_set_aside": {"cutoff_below_recommended": "The cutoff of 420 eV is below the recommended 500 eV.", "neb_end_point": "The last end point is at least 0.264 eV higher than another geometry on the same side of the energy maximum, so the barrier from this end point is underestimated."}, "run_times": ["a stretch of the search, which is many r²SCAN relaxations and elastic bands, in our DFT code, 2 runs (109 atoms): 1,495 to 6,691 s each on 32 vCPUs (AMD EPYC).", "r²SCAN single point, at the higher cutoff and on the finer mesh, in our DFT code, 3 runs (109 atoms): 497 to 551 s each on 16 vCPUs (AMD EPYC)."]}